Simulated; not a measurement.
{"property": "segregation of a dopant, solute or vacancy to a planar fault", "host": "Rh", "host_structure": "fcc", "fault": "intrinsic stacking fault on (1 1 1)", "guest": "La on a site of Rh", "series": ["Guests on sites of Rh at the intrinsic stacking fault on (1 1 1) in fcc Rh"], "definition": "A segregation energy is that of the cell with the guest at a site, less that with it at the reference, 12.1 Å from the fault's middle. A negative one means that the fault binds the guest.", "method": "r²SCAN, with plane waves and PAW, in a fixed periodic cell of 132 sites, in which the faults lie 24 Å apart and the guest 9.3 Å from its images. The learned potential PET-MAD, which knows no charge, relaxed 15 starts, with the guest or its neighbours pushed off each site. r²SCAN relaxed every atom, from each ideal site, keeping each start's symmetry. The plane waves faded out smoothly about a cutoff of 450 eV, with Gaussian smearing of 0.2 eV, and energies are taken to zero width. It was relaxed on 4×4×1 k-points, and its energy is on 7×7×2. The DFT code's search for lower electronic states ran on each final structure, on the coarser mesh, and included magnetic ones. PBEsol and RPBE repeated the main sites as single points on r²SCAN's structures, at 360 and 360 eV. The structures were scaled by 0.995 for PBEsol and 1.014 for RPBE, which brings the pure host to that functional's own volume. There is no spin–orbit coupling, and no vibration or temperature. Neighbours are listed out to 3.28 Å, or to 1.22 times the nearest one's distance if that is more.", "known_errors": "No segregation energy has been checked directly. The changes that they imply in an intrinsic fault's energy missed their check against four measured alloys of Cu and Ag, with 5 to 10% of solute: all fell, as measured, but the median error was 75% (8 mJ/m²), and the three of Cu fell too far. Wider or longer cells, or denser k-meshes, moved the energies of ten substitutional solutes in nonmagnetic elemental metals by 0.005 eV (5%) on average, and at most by 0.02. Larger cells weren't tried in compounds. A search with three times the starts and no symmetry changed one of 13 cases drawn at random, none of them an interstitial, by over 0.01 eV. That was Ni in TiN, by 0.06, which can leave its site in several directions. A metal's expansion is an estimate, corrected by the finer mesh's stress and a guessed stiffness, and can differ by 0.05 Å from its relaxed structure's.", "segregation_energy_on_the_site_nearest_the_fault's_middle_eV": {"r2SCAN": -0.265, "PBEsol": -0.223, "RPBE": -0.214}, "agreement": "The methods agree on the sign. They span 0.051, or 22% of their mean size.", "sites": [{"height_ang": -1.11, "segregation_energy_eV": {"r2SCAN": -0.265, "PBEsol": -0.223, "RPBE": -0.214}, "r2SCAN": {"without_the_guest": {"stacking": "hexagonal", "neighbours_ang": "9 Rh at 2.687, 3 Rh at 2.702", "bader_charge_e": -0.01}, "neighbours_ang": "9 Rh at 2.774, 3 Rh at 2.818", "move_off_the_site_ang": 0.06, "bader_charge_e": 1.19, "segregation_on_the_coarser_mesh_eV": -0.358}}, {"height_ang": -3.3, "segregation_energy_eV": {"r2SCAN": -0.137, "PBEsol": -0.118, "RPBE": -0.114}, "r2SCAN": {"without_the_guest": {"stacking": "cubic", "neighbours_ang": "6 Rh at 2.684, 6 Rh at 2.688", "bader_charge_e": 0.01}, "neighbours_ang": "6 Rh at 2.763, 3 Rh at 2.782, 3 Rh at 2.821", "move_off_the_site_ang": 0.04, "bader_charge_e": 1.19, "segregation_on_the_coarser_mesh_eV": -0.2}}, {"height_ang": -5.49, "segregation_energy_eV": {"r2SCAN": 0.063}, "r2SCAN": {"without_the_guest": {"stacking": "cubic", "neighbours_ang": "3 Rh at 2.683, 9 Rh at 2.688", "bader_charge_e": 0.0}, "neighbours_ang": "6 Rh at 2.766, 3 Rh at 2.792, 3 Rh at 2.802", "move_off_the_site_ang": 0.01, "bader_charge_e": 1.19, "segregation_on_the_coarser_mesh_eV": 0.002}}, {"height_ang": -9.88, "segregation_energy_eV": {"r2SCAN": 0.004}, "r2SCAN": {"without_the_guest": {"stacking": "cubic", "neighbours_ang": "12 Rh at 2.688", "bader_charge_e": 0.0}, "neighbours_ang": "6 Rh at 2.765, 6 Rh at 2.796", "move_off_the_site_ang": 0.01, "bader_charge_e": 1.19, "segregation_on_the_coarser_mesh_eV": -0.027}}, {"height_ang": 12.07, "role": "the reference", "stands_at_eV": 0.0, "r2SCAN": {"without_the_guest": {"stacking": "cubic", "neighbours_ang": "12 Rh at 2.688", "bader_charge_e": 0.0}, "neighbours_ang": "6 Rh at 2.765, 6 Rh at 2.796", "move_off_the_site_ang": 0.0, "bader_charge_e": 1.19}}], "change_in_the_fault's_energy_for_each_percent_of_those_sites_mJ_per_m2": {"about": "It's an estimate for dilute guests spread at random, with no segregation. One part sums the energies on the 6 atomic planes of Rh nearest the fault, and is uncertain by about 0.8, from the reference alone. The other is from the fault's own stress, as each per cent changes the lattice by +0.321%, taken as alike along all axes.", "r2SCAN": -22.4, "its_parts": {"from_the_sites": -17.4, "from_the_lattice": -5.0}}, "relaxation_volume_at_the_reference_from_the_cell's_pressure_r2SCAN_ang3": 13.2, "clean_fault_r2SCAN": {"energy_mJ_per_m2": 248, "expansion_along_the_normal_ang": 0.0, "volume_for_each_site_ang3": 13.73}, "perfect_crystal_r2SCAN": {"space_group": "Fm-3m (225)", "unstrained_cell_to_which_the_indices_refer": {"a_ang": 3.801, "b_ang": 3.801, "c_ang": 3.801, "alpha": 90.0, "beta": 90.0, "gamma": 90.0}, "bulk_modulus_at_fixed_shape_and_sites_GPa": 281}, "structures_r2SCAN": {"about": "The atoms are those nearest the guest, in Å from it, with z along the fault's normal.", "cell_ang": [[8.063, -4.655, 0.0], [0.0, 9.311, 0.0], [0.0, 0.0, 24.144]], "at_a_height_of_-1.11_ang": ["La 0.000 0.000 0.000", "Rh 1.387 2.401 -0.056", "Rh 2.773 0.001 -0.056", "Rh -1.386 -2.402 -0.056", "Rh 1.386 -2.402 -0.056", "Rh -2.773 0.001 -0.056", "Rh -1.387 2.401 -0.056", "Rh 1.415 0.817 2.246", "Rh 0.000 -1.634 2.246", "Rh -1.415 0.817 2.246", "Rh 1.383 0.798 -2.323", "Rh 0.000 -1.596 -2.323", "Rh -1.383 0.798 -2.323", "Rh -2.672 -1.543 2.167", "Rh 2.672 -1.543 2.167", "Rh 0.000 3.086 2.167", "Rh -2.674 -1.544 -2.251", "Rh 2.674 -1.544 -2.251", "Rh 0.000 3.088 -2.251", "Rh 0.000 0.000 4.373", "Rh 4.029 2.326 -0.054", "Rh 0.000 -4.653 -0.054", "Rh -4.029 2.326 -0.054", "Rh 1.350 -3.894 2.183", "Rh -2.697 3.116 2.183", "Rh 1.341 -3.892 -2.269", "Rh -2.700 3.107 -2.269", "Rh -1.346 -0.777 -4.463", "Rh 0.000 1.554 -4.463", "Rh 1.346 -0.777 -4.463"], "at_the_reference": ["La 0.000 0.000 0.000", "Rh 1.382 2.394 0.000", "Rh 2.765 0.000 0.000", "Rh -1.382 -2.394 0.000", "Rh 1.382 -2.394 0.000", "Rh -2.765 0.000 0.000", "Rh -1.382 2.394 0.000", "Rh 1.389 0.802 -2.290", "Rh -1.389 -0.802 2.290", "Rh 1.389 -0.802 2.290", "Rh 0.000 -1.604 -2.290", "Rh 0.000 1.604 2.290", "Rh -1.389 0.802 -2.290", "Rh 2.675 1.545 2.200", "Rh -2.675 -1.545 -2.200", "Rh 0.000 -3.089 2.200", "Rh 2.675 -1.545 -2.200", "Rh -2.675 1.545 2.200", "Rh 0.000 3.089 -2.200", "Rh 4.032 2.328 0.000", "Rh 0.000 4.655 0.000", "Rh 4.032 -2.328 0.000", "Rh 2.699 -3.109 2.215", "Rh 1.343 -3.892 -2.215", "Rh -1.343 3.892 2.215", "Rh -2.699 3.109 -2.215", "Rh 1.347 0.777 4.425", "Rh -1.347 -0.777 -4.425", "Rh 0.000 -1.555 4.425", "Rh 1.347 -0.777 -4.425"]}, "run_times": ["r²SCAN relaxation of the perfect crystal, in the DFT code (1 atoms): 13 s on 8 vCPUs (AMD EPYC).", "r²SCAN relaxation of a fault, with single points of it and of the perfect crystal, in the DFT code (11 atoms): 267 s on 16 vCPUs (AMD EPYC).", "a search of a guest's sites and forms on the learned potential PET-MAD (132 atoms): 64 s on 16 vCPUs (AMD EPYC).", "r²SCAN runs of the wide cell without a guest, in the DFT code, 2 runs (132 atoms): 94 to 260 s each on 16 vCPUs (AMD EPYC).", "r²SCAN relaxation and single point of a guest at one site, in the DFT code, 5 runs (132 atoms): 1,368 to 2,618 s each on 16 vCPUs (AMD EPYC).", "PBEsol search for the perfect crystal's volume, in the DFT code (1 atoms): 7 s on 8 vCPUs (AMD EPYC).", "PBEsol single points on r²SCAN's structures, in the DFT code, 3 runs (132 atoms): 393 to 1,087 s each on 16 vCPUs (AMD EPYC, Intel Xeon).", "RPBE search for the perfect crystal's volume, in the DFT code (1 atoms): 8 s on 8 vCPUs (AMD EPYC).", "RPBE single points on r²SCAN's structures, in the DFT code, 3 runs (132 atoms): 531 to 1,181 s each on 16 vCPUs (AMD EPYC, Intel Xeon)."]}